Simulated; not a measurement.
{"formula": "C5H9NO5Rh", "space_group": "P-1", "property": "refractive index and optical absorption", "method": {"name": "r²SCAN+rVV10 by independent particles, moved to HSE06's gap, without excitons, local fields, phonons or spin–orbit coupling", "program": "dft", "known_error": "In our tests on three crystals of molecules or rare-gas atoms the refractive index was 6 to 9% too high, partly because their relaxed cells are denser than the measured ones."}, "notes": ["If this gap lies between the filled and the empty d levels of Rh, excitations within that shell can absorb light far below it.", "The onsets rest on HSE06's gap, which is too narrow in such crystals, and leave out excitons, which lower a real edge and so take back much of that error, or reverse it. In our two tests, that gap lay 0.3 and 0.4 eV above the measured edge of absorption.", "Coordinates of k are in the reciprocal axes of the conventional cell.", "The remaining notes are on the crystal's structure and ground state.", "In a crystal of molecules, the gap in r²SCAN+rVV10 was typically 35 to 45% narrower than by G₀W₀ in our tests."], "caution": "Some of these results are doubtful; see the notes after them.", "values": {"refractive_index_at_long_wavelengths": 1.71, "electronic_permittivity": 2.92, "refractive_index_at_589_nm": 1.74, "refractive_index_at_589_nm_by_polarisation": {"at 33° from b": 1.62, "at 32° from a": 1.67, "at 44° from c": 1.93}, "birefringence_at_long_wavelengths": 0.273, "birefringence_at_589_nm": 0.305, "abbe_number": 30, "onset_of_direct_absorption_at_1_per_μm_eV": 3.95, "onset_above_band_gap_eV": 0.02, "onset_of_direct_absorption_at_10_per_μm_eV": 5.35, "direct_absorption_at_589_nm_per_μm": 0, "efficiency_of_an_ideal_solar_cell_0.5_μm_thick_by_direct_absorption_percent": 0.0}, "structure": {"cell": {"a": 6.418, "b": 7.065, "c": 9.641, "alpha": 97.08, "beta": 97.9, "gamma": 112.32}, "sites": [["N", "2i", 0.1837, 0.2361, 0.4795], ["H", "2i", 0.0689, 0.7576, 0.4073], ["H", "2i", 0.0327, 0.6391, 0.1444], ["H", "2i", 0.1068, 0.1224, 0.2648], ["H", "2i", 0.1943, 0.2639, 0.6978], ["H", "2i", 0.1801, 0.4801, 0.6275], ["H", "2i", 0.2872, 0.414, 0.0636], ["H", "2i", 0.4111, 0.1108, 0.5618], ["H", "2i", 0.4413, 0.1819, 0.3919], ["H", "2i", 0.4586, 0.6236, 0.4503], ["Rh", "2i", 0.3809, 0.9376, 0.883], ["C", "2i", 0.0413, 0.1776, 0.3537], ["C", "2i", 0.1179, 0.3103, 0.6071], ["C", "2i", 0.1718, 0.7478, 0.1026], ["C", "2i", 0.3493, 0.2902, 0.0453], ["C", "2i", 0.4073, 0.225, 0.4961], ["O", "2i", 0.1324, 0.7413, 0.9696], ["O", "2i", 0.1529, 0.8183, 0.6639], ["O", "2i", 0.2678, 0.1682, 0.9256], ["O", "2i", 0.3535, 0.8627, 0.1919], ["O", "2i", 0.4933, 0.286, 0.1469]], "relaxed_in": "r²SCAN+rVV10", "starting_structure": "a measured one from the Crystallography Open Database"}, "ground_state": {"method": "r²SCAN+rVV10", "program": "dft", "energy_above_hull_meV_per_atom": 201, "magnetic_order": "none"}, "notes_on_the_results": {"notes": ["Every transition is moved up by 1.61 eV, which makes the least direct gap 3.94 eV, as in HSE06. That is also its band gap.", "The transition across r²SCAN+rVV10's least direct gap, at the zone-boundary point k = (0, 0.5, −0.5), is weak: its Kane energy 2|p|²/m is 0.01 eV, as a mean over polarisations. The first transition at that point whose mean Kane energy is 1 eV or more lies 1.55 eV higher.", "Some polarisation reaches 1 per μm at 3.94 eV, and each has done so by 5.09 eV. But they don't all reach it at once until 5.45 eV.", "Up to 11 eV, the mean ε₂, smoothed by 0.1 eV, has 5 peaks, of which the lowest in energy and the most prominent are 0.19 at 4.2 eV, 6.1 at 5.5 eV, 3.3 at 7.4 eV and 2.9 at 7.9 eV.", "Spin–orbit coupling, which is left out, narrows the band gap by 0.06 eV, and may move the onsets by as much."]}, "run_times": {"this_property": ["HSE06 single point with band energies (42 atoms, 24 k-points, bands at 5 k-points): 38 s on 16 vCPUs (Intel Xeon).", "r²SCAN+rVV10 single point with independent-particle optics (42 atoms, 60 k-points, 189 bands, k·p interpolation between the k-points): 30 s on 16 vCPUs (AMD EPYC).", "r²SCAN+rVV10 single point with independent-particle optics (42 atoms, 60 k-points, 1 k-point for the optics, 64 empty bands): 26 s on 16 vCPUs (Intel Xeon).", "Together these used 25 vCPU-minutes."]}}